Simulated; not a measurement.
{"layers_of": "CH3", "formula": "CH3", "series": "Only the coverage changes.", "face": "Rh(211)", "about": "Part of a network of reactions for the thermal atomic layer deposition of Rh on itself. The slab was cut from the crystal at rev-vdW-DF2's lattice (a = 3.811 Å), and is 8.4 Å thick, with its lowest 50% of atoms held. It has (111) terraces three atoms wide, between (100) steps. In rev-vdW-DF2's tests of this slab with Cl, CO and an adatom, a finer k-mesh than the energies' moved an energy of adsorption by up to 0.02 eV (1.3%), a wider cell (where the site was the same) by 0.006 eV (0.4%), and more held layers by 0.03 eV (1.7%), where the percentages are of those energies' mean size. The clean slab has no moment in rev-vdW-DF2, but r²SCAN+rVV10 has a magnetic state that is 2 meV an atom lower, which isn't used.", "method": "Plane-wave PAW DFT in our DFT code. rev-vdW-DF2 made the structures and vibrations, from starts that learned potentials proposed, and r²SCAN+rVV10, optB88-vdW and RPBE are single points on those structures. optB88-vdW is close kin to rev-vdW-DF2, so their agreement shows little. RPBE has no dispersion, so it binds large fragments too weakly, to the slab and to each other. A star marks what is adsorbed. Energies are electronic, with no zero-point energy unless they say so. PET-MAD ran with D3 dispersion. The slab is Rh72, with its lowest 36 atoms held, in a cell of 1.07 nm² by 25 Å, with a dipole correction. Its k-mesh is 2×2 shifted for structures and 3×3 for energies, which are extrapolated from a Gaussian smearing of 0.2 eV. Each energy had a search for lower electronic states. rev-vdW-DF2's also tested for a magnet, and the other methods have spin only where it found one. Each layer is the lowest that was found with every copy whole and touching the slab, and with no atom of the slab over about 1.8 Å from its site. It has to repeat with the cell, so an order that doesn't fit is missed. Copies may not come within bonding distance, of about 1.25 single bonds, except by metal, Si or B atoms, or as bare P. Nothing here tests a layer against breaking up, or against a compound of the film.", "known_errors": ["Against 9 binding energies of H, O and small molecules on Ru, Rh and Ir, derived from measurements, the mean absolute error was 0.33 eV (29% of the mean size) in rev-vdW-DF2, 0.49 (43%) in r²SCAN+rVV10, 0.33 (29%) in optB88-vdW and 0.29 (25%) in RPBE. In rev-vdW-DF2, all of them were too strong. RPBE's error is mostly that of NH₃ and two alkanes, which it binds too weakly or not at all. In rev-vdW-DF2, 7 differences between them of over 0.2 eV (0.61 on average) were 25% off, and 100% had the right sign. So rev-vdW-DF2 missed our pass mark (0.2 eV and 25%, with differences under 50% off and 85% right in sign). Trends between faces are barely tested. No measured case had a halogen, a precursor or a large ligand, or was on Mo or a compound.", "Against the 7 densest layers seen in vacuum on Ru and Rh, the mean absolute error was 0.10 of a layer (17% of the mean size) in rev-vdW-DF2, 0.14 (23%) in r²SCAN+rVV10, 0.10 (17%) in optB88-vdW and 0.08 (14%) in RPBE. Ours end where one more molecule binds by under 30 kT, partly at assumed temperatures, and Cl's and Br's were 56% and 31% too dense in rev-vdW-DF2, though slow sticking may limit the measured ones. Against 2 measured falls of binding with coverage on Ru, the mean absolute error was 0.18 eV (41% of the mean size) in rev-vdW-DF2, 0.15 (34%) in r²SCAN+rVV10, 0.18 (40%) in optB88-vdW and 0.07 (16%) in RPBE. So rev-vdW-DF2 met our pass mark (20% in the layers, and 0.2 eV and 50% in the falls). No measured case was of a large ligand, or on Mo or a compound.", "For 42 random fragments and faces, a search twice as long from another seed differed by 0.010 eV a copy on average over 216 counts (4% of their mean change with coverage), and 0.24 at worst, where no atom of the slab had moved by over 0.8 Å. Where one had, it was 0.037 eV a copy on average over 69 counts (11% of their mean change with coverage), and 0.23 at worst.", "In 54 random cases with no spin in the narrower cells, VASP's r²SCAN+rVV10 gave the changes in a copy's mean energy with coverage within 0.011 eV of this program's on average (2.4% of their mean size), and 0.05 eV at worst."], "search": "At each count the learned potential PET-MAD began 80 to 96 relaxations, of ordered and random arrangements and of changes to the lowest. Another learned potential also ranked the lowest, with short anneals. DFT relaxed up to 5 of each count, and a lower one may exist.", "reaction": "CH3(g) → CH3*", "how_to_read": "A further copy's energy is the mean for those added since the row before. Structures have z from the clean slab's highest atom, and leave out H. Distances between copies leave out H. Only the last listed copy vibrates, with everything else still, and it needn't be a typical one.", "clean_face_in_rev-vdW-DF2": {"sides_Å": [[10.44, 0.0], [-2.09, 10.23]], "repeats_of_its_smallest_cell": 6, "work_function_eV": 5.15, "highest_atoms_Å": "Rh 5.91 0.85 -2.24; Rh 5.91 9.37 -2.24; Rh 3.82 2.55 -2.24; Rh 8.00 7.67 -2.24; Rh -0.35 5.96 -2.24; Rh 1.74 4.26 -2.24; Rh 0.00 8.52 -1.37; Rh 2.08 6.82 -1.37; Rh 0.00 0.00 -1.37; Rh 4.17 5.11 -1.37; Rh 6.26 3.41 -1.37; Rh 8.35 1.70 -1.37; Rh 2.43 9.36 -0.72; Rh 4.51 7.66 -0.72; Rh 2.43 0.84 -0.72; Rh 6.60 5.95 -0.72; Rh 8.69 4.25 -0.72; Rh 0.34 2.55 -0.72; Rh 4.83 1.66 0.00; Rh 6.92 -0.05 0.00; Rh 2.75 3.36 0.00; Rh 6.92 8.48 0.00; Rh -1.43 6.77 0.00; Rh 0.66 5.07 0.00"}, "layers": [{"copies": 1, "per_nm²": 0.9, "each_further_copy_eV": {"rev-vdW-DF2": -2.43, "r²SCAN+rVV10": -2.4, "optB88-vdW": -2.35, "RPBE": -1.88, "range": "0.55 eV, 24% of their mean size (0.08 eV without RPBE)", "signs": "agree"}, "in_rev-vdW-DF2": {"copies_by_their_bonds": {"C to 2 Rh; H to 1 Rh": 1}, "bonds_to_the_slab_Å": {"C–Rh": "2.10 to 2.29", "H–Rh": "1.93"}, "mean_bader_charge_e": -0.17, "work_function_eV": 4.92, "largest_move_of_a_slab_atom_Å": 0.06, "the_last_copy's_wavenumbers_cm-1": "82 188 219 428 591 650 1220 1247 1387 2421 2934 3017", "structure_Å": "C 5.97 9.65 1.75"}}, {"copies": 3, "per_nm²": 2.8, "each_further_copy_eV": {"rev-vdW-DF2": -2.42, "r²SCAN+rVV10": -2.4, "optB88-vdW": -2.34, "RPBE": -1.88, "range": "0.54 eV, 24% of their mean size (0.08 eV without RPBE)", "signs": "agree"}, "mean_of_all_copies_eV": {"rev-vdW-DF2": -2.42, "r²SCAN+rVV10": -2.4, "optB88-vdW": -2.34, "RPBE": -1.88}, "in_rev-vdW-DF2": {"copies_by_their_bonds": {"C to 2 Rh; H to 1 Rh": 3}, "bonds_to_the_slab_Å": {"C–Rh": "2.10 to 2.30", "H–Rh": "1.92"}, "to_the_nearest_other_copy_Å": "5.39", "mean_bader_charge_e": -0.19, "work_function_eV": 4.55, "largest_move_of_a_slab_atom_Å": 0.07, "the_last_copy's_wavenumbers_cm-1": "81 192 219 430 596 654 1221 1249 1390 2414 2935 3015", "structure_Å": "C 1.81 4.55 1.76; C 5.98 1.14 1.76; C 8.07 7.96 1.76"}}, {"copies": 6, "per_nm²": 5.6, "each_further_copy_eV": {"rev-vdW-DF2": -2.01, "r²SCAN+rVV10": -1.94, "optB88-vdW": -2.01, "RPBE": -1.36, "range": "0.65 eV, 36% of their mean size (0.07 eV without RPBE)", "signs": "agree"}, "mean_of_all_copies_eV": {"rev-vdW-DF2": -2.22, "r²SCAN+rVV10": -2.17, "optB88-vdW": -2.18, "RPBE": -1.62}, "in_rev-vdW-DF2": {"copies_by_their_bonds": {"C to 2 Rh; H to 1 Rh": 3, "C to 1 Rh": 3}, "bonds_to_the_slab_Å": {"C–Rh": "2.09 to 2.30", "H–Rh": "1.93"}, "to_the_nearest_other_copy_Å": "3.41 to 3.42", "mean_bader_charge_e": -0.17, "work_function_eV": 4.55, "largest_move_of_a_slab_atom_Å": 0.14, "the_last_copy_is_bonded": "C to 1 Rh", "the_last_copy's_wavenumbers_cm-1": "104 147 158 452 659 677 1106 1372 1378 2903 2998 3004", "structure_Å": "C 6.10 1.29 1.72; C 8.19 8.11 1.72; C 1.93 4.70 1.72; C -0.12 1.99 1.39; C 6.13 5.40 1.39; C 1.96 8.81 1.39"}}, {"copies": 8, "per_nm²": 7.5, "each_further_copy_eV": {"rev-vdW-DF2": -1.9, "r²SCAN+rVV10": -1.82, "optB88-vdW": -1.91, "RPBE": -1.23, "range": "0.68 eV, 40% of their mean size (0.09 eV without RPBE)", "signs": "agree"}, "mean_of_all_copies_eV": {"rev-vdW-DF2": -2.14, "r²SCAN+rVV10": -2.08, "optB88-vdW": -2.11, "RPBE": -1.52}, "in_rev-vdW-DF2": {"copies_by_their_bonds": {"C to 1 Rh": 6, "C to 2 Rh; H to 1 Rh": 2}, "bonds_to_the_slab_Å": {"C–Rh": "2.06 to 2.32", "H–Rh": "1.96"}, "to_the_nearest_other_copy_Å": "3.52 to 3.82", "mean_bader_charge_e": -0.16, "work_function_eV": 4.63, "largest_move_of_a_slab_atom_Å": 0.14, "the_last_copy_is_bonded": "C to 1 Rh", "the_last_copy's_wavenumbers_cm-1": "116 153 162 449 659 675 1107 1376 1382 2925 3003 3046", "structure_Å": "C 4.50 6.89 1.37; C 8.04 4.00 1.40; C 3.95 2.93 1.75; C 0.33 1.77 1.37; C 8.12 8.03 1.75; C 7.26 0.33 2.06; C 1.00 5.45 2.06; C 1.78 9.12 1.40"}}, {"copies": 9, "per_nm²": 8.4, "each_further_copy_eV": {"rev-vdW-DF2": -1.31, "r²SCAN+rVV10": -1.25, "optB88-vdW": -1.23, "RPBE": -0.4, "range": "0.91 eV, 87% of their mean size (0.08 eV without RPBE)", "signs": "agree"}, "mean_of_all_copies_eV": {"rev-vdW-DF2": -2.05, "r²SCAN+rVV10": -1.99, "optB88-vdW": -2.01, "RPBE": -1.4}, "in_rev-vdW-DF2": {"copies_by_their_bonds": {"C to 1 Rh": 7, "C to 2 Rh": 1, "C to 3 Rh": 1}, "bonds_to_the_slab_Å": {"C–Rh": "2.06 to 2.49"}, "to_the_nearest_other_copy_Å": "3.12 to 3.85", "mean_bader_charge_e": -0.17, "work_function_eV": 4.65, "largest_move_of_a_slab_atom_Å": 0.13, "the_last_copy_is_bonded": "C to 1 Rh", "the_last_copy's_wavenumbers_cm-1": "190 200 349 466 629 666 1103 1367 1403 2940 3036 3069", "structure_Å": "C 3.93 7.16 1.36; C 7.60 4.61 1.17; C 4.00 3.38 1.73; C 0.01 1.85 1.36; C 6.88 8.32 2.15; C 7.08 0.73 1.98; C 0.91 4.89 2.14; C 1.49 10.27 1.15; C -0.53 7.68 1.75"}}, {"copies": 10, "per_nm²": 9.4, "each_further_copy_eV": {"rev-vdW-DF2": -1.17, "r²SCAN+rVV10": -1.1, "optB88-vdW": -1.17, "RPBE": -0.22, "range": "0.95 eV, 104% of their mean size (0.07 eV without RPBE)", "signs": "agree"}, "mean_of_all_copies_eV": {"rev-vdW-DF2": -1.96, "r²SCAN+rVV10": -1.9, "optB88-vdW": -1.93, "RPBE": -1.28}, "in_rev-vdW-DF2": {"copies_by_their_bonds": {"C to 1 Rh": 8, "C to 2 Rh; H to 1 Rh": 1, "C to 2 Rh": 1}, "bonds_to_the_slab_Å": {"C–Rh": "2.06 to 2.47", "H–Rh": "2.01"}, "to_the_nearest_other_copy_Å": "3.03 to 3.24", "mean_bader_charge_e": -0.15, "work_function_eV": 4.71, "largest_move_of_a_slab_atom_Å": 0.16, "the_last_copy_is_bonded": "C to 1 Rh", "the_last_copy's_wavenumbers_cm-1": "215 267 350 441 637 692 1106 1388 1410 2995 3089 3125", "structure_Å": "C 3.56 7.27 1.26; C 8.09 3.36 1.20; C 3.56 3.58 2.00; C 0.41 1.78 1.38; C 6.61 9.11 2.07; C 6.12 0.78 1.82; C 0.72 4.99 2.16; C 3.06 -0.07 1.14; C -0.90 7.59 1.89; C 6.36 5.84 1.51"}}, {"copies": 11, "per_nm²": 10.3, "each_further_copy_eV": {"rev-vdW-DF2": -0.69, "r²SCAN+rVV10": -0.69, "optB88-vdW": -0.42, "RPBE": 0.37, "range": "1.06 eV, 195% of their mean size (0.27 eV without RPBE)", "signs": "differ, but only by RPBE's"}, "mean_of_all_copies_eV": {"rev-vdW-DF2": -1.84, "r²SCAN+rVV10": -1.79, "optB88-vdW": -1.79, "RPBE": -1.13}, "in_rev-vdW-DF2": {"copies_by_their_bonds": {"C to 1 Rh": 7, "C to 2 Rh; H to 1 Rh": 3, "C to 3 Rh": 1}, "bonds_to_the_slab_Å": {"C–Rh": "2.06 to 2.31", "H–Rh": "1.88 to 1.91"}, "to_the_nearest_other_copy_Å": "2.54 to 3.10", "mean_bader_charge_e": -0.16, "work_function_eV": 4.47, "largest_move_of_a_slab_atom_Å": 0.24, "the_last_copy_is_bonded": "C to 2 Rh; H to 1 Rh", "the_last_copy's_wavenumbers_cm-1": "218 287 367 407 687 782 1243 1302 1464 2540 2952 3018", "structure_Å": "C 0.58 9.23 0.58; C 5.99 9.43 1.88; C 1.05 6.30 1.85; C 9.84 4.37 1.86; C 6.40 5.18 1.34; C 0.18 1.50 1.25; C 4.38 0.96 2.17; C 4.05 7.20 1.33; C 6.86 1.85 1.19; C 3.14 3.76 2.09; C 8.17 7.88 1.85"}}, {"copies": 12, "per_nm²": 11.2, "each_further_copy_eV": {"rev-vdW-DF2": -0.06, "r²SCAN+rVV10": -0.04, "optB88-vdW": 0.09, "RPBE": 0.92, "range": "0.98 eV, 353% of their mean size (0.15 eV without RPBE)", "signs": "differ"}, "mean_of_all_copies_eV": {"rev-vdW-DF2": -1.7, "r²SCAN+rVV10": -1.64, "optB88-vdW": -1.63, "RPBE": -0.96}, "in_rev-vdW-DF2": {"copies_by_their_bonds": {"C to 1 Rh": 7, "C to 2 Rh; H to 1 Rh": 3, "C to 2 Rh": 1, "C to 2 Rh; H to 2 Rh": 1}, "bonds_to_the_slab_Å": {"C–Rh": "2.04 to 2.39", "H–Rh": "1.78 to 2.00"}, "to_the_nearest_other_copy_Å": "2.53 to 3.20", "mean_bader_charge_e": -0.17, "work_function_eV": 4.51, "largest_move_of_a_slab_atom_Å": 0.5, "the_last_copy_is_bonded": "C to 2 Rh; H to 1 Rh", "the_last_copy's_wavenumbers_cm-1": "274 302 391 439 653 739 1244 1271 1432 2470 2955 3107", "structure_Å": "C 4.54 9.23 2.16; C 4.30 1.00 2.20; C 6.11 5.86 1.48; C 0.75 5.88 2.42; C 1.04 1.09 1.00; C 3.20 6.70 0.50; C 9.54 4.10 1.70; C 6.20 3.08 0.72; C 8.26 0.88 1.65; C 2.98 3.77 2.13; C 8.33 7.84 1.81; C 0.73 8.69 0.67"}}, {"copies": 15, "per_nm²": 14.1, "mean_of_all_copies_eV": {"rev-vdW-DF2": -1.38, "r²SCAN+rVV10": -1.31, "optB88-vdW": -1.34, "RPBE": -0.68}, "in_rev-vdW-DF2": {"copies_by_their_bonds": {"C to 1 Rh": 10, "C to 2 Rh; H to 1 Rh": 2, "C to 3 Rh; H to 1 Rh": 2, "C to 2 Rh": 1}, "bonds_to_the_slab_Å": {"C–Rh": "2.03 to 2.48", "H–Rh": "1.91 to 1.96"}, "to_the_nearest_other_copy_Å": "2.74 to 3.08", "mean_bader_charge_e": -0.15, "work_function_eV": 4.75, "largest_move_of_a_slab_atom_Å": 1.42, "the_last_copy_is_bonded": "C to 1 Rh", "the_last_copy's_wavenumbers_cm-1": "264 293 344 419 713 746 1164 1401 1417 2949 3026 3064", "structure_Å": "C 8.13 1.53 0.61; C -0.44 7.98 0.47; C 2.35 2.83 2.38; C -0.48 3.41 2.79; C 3.65 0.20 2.29; C 8.71 6.40 3.23; C 4.40 9.68 2.38; C 5.53 7.03 2.79; C 2.60 7.52 0.49; C 7.26 4.63 1.72; C 4.05 4.86 0.61; C 5.41 2.36 2.45; C 1.11 5.77 2.61; C 0.58 0.64 0.49; C 7.53 9.05 2.61"}}], "denser_layers": "With 16 copies DFT's relaxations left no such layer: a copy broke up (1 start). So the last row is where the search ended, and a real layer may saturate before or after it.", "lower_structures": ["In rev-vdW-DF2, with 12 in the cell, a start in which a copy broke up ended 0.85 eV a cell lower, so that layer is at best metastable.", "In rev-vdW-DF2, with 15 in the cell, a start in which a copy broke up ended 1.38 eV a cell lower, so that layer is at best metastable."], "whether_the_methods_agree_on_further_copies": {"margin_eV": 0.05, "on_each_member's_sign": {"agree": 6, "disagree": 2}, "on_each_pair's_order": {"agree": 27, "disagree": 0, "too_close_to_tell": 1}}, "doubts": ["Some of these results are doubtful; see the notes after them."], "notes_on_the_results": {"doubts": ["With 15 in the cell, atoms of the slab move by up to 1.4 Å, which the listed structures don't show. So those energies include a lifting of atoms or a rebuilding of the face, which wasn't searched for itself. They can lie several eV a cell above the lowest, so no further copy's energy is listed between such a row and the next."]}, "run_times": ["a search for a fragment's layers with the learned potential PET-MAD (136 atoms): 6,248 s on 16 vCPUs (AMD EPYC).", "anneals by molecular dynamics, and relaxations with a learned potential, and not DFT, 10 runs (76 to 136 atoms): 103 to 145 s each on one shared H100.", "relaxations with a learned potential, and not DFT, 10 runs (76 to 136 atoms): 1 to 4 s each on one shared H100.", "rev-vdW-DF2 relaxation of a slab in our DFT code, 40 runs (72 to 136 atoms): 34 to 779 s each on 16 vCPUs (AMD EPYC, Intel Xeon).", "rev-vdW-DF2 single point on a slab in our DFT code, with a search for lower electronic states, 11 runs (72 to 132 atoms): 25 to 708 s each on 16 vCPUs (AMD EPYC, Intel Xeon).", "r²SCAN+rVV10 single point on a slab in our DFT code, with a search for lower electronic states, 10 runs (72 to 132 atoms): 122 to 331 s each on 16 vCPUs (AMD EPYC).", "optB88-vdW single point on a slab in our DFT code, with a search for lower electronic states, 10 runs (72 to 132 atoms): 38 to 109 s each on 16 vCPUs (AMD EPYC).", "RPBE single point on a slab in our DFT code, with a search for lower electronic states, 10 runs (72 to 132 atoms): 29 to 98 s each on 16 vCPUs (AMD EPYC).", "rev-vdW-DF2 force constants of an adsorbate by finite differences in our DFT code, 9 runs (76 to 132 atoms): 495 to 664 s each on 16 vCPUs (AMD EPYC)."]}